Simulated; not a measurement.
{"formula": "Ba2YNbO6", "space_group": "Fm-3m", "property": "Seebeck coefficient against doping and temperature", "of": {"carriers": "electrons"}, "method": {"name": "Boltzmann equation at a constant relaxation time, on HSE06's bands with spin–orbit coupling, as our own script fitted them to its levels and r²SCAN's", "program": "The DFT code and BoltzTraP2 26.3.1"}, "notes": ["BoltzTraP2 interpolated the bands from 110 k-points that symmetry leaves distinct, and misses further points near the edges by about 1 meV.", "Each mass is that of one parabolic band with as many electrons and the same conductivity or Seebeck coefficient.", "While one sign of carrier conducts, the coefficient depends on how the relaxation time changes with energy, and not on its length. The second set of values has scattering in proportion to the density of states, which in doped crystals missed measurements by more, nearly always falling short, and sometimes had the wrong sign.", "Doping only moves the Fermi level in the static crystal's bands, which is crude at 10²¹ per cm³. Phonon drag and polarons are left out, and whether the crystal can be so doped or so heated isn't calculated.", "The remaining notes are on the crystal's structure and ground state.", "In a wide-gap oxide of Ti, V, Nb, Ta, Mo or W, the gap in r²SCAN is typically 0 to 15% below the measured edge of absorption, by our tests."], "caution": "Some of these results are doubtful; see the notes after them.", "values": {"net_doping_per_cm3": [1e+18, 1e+19, 1e+20, 1e+21], "seebeck_coefficient_microvolt_per_K": {"300 K": [-656, -458, -265, -89], "600 K": [-731, -532, -335, -142], "900 K": [-769, -570, -372, -177]}, "seebeck_coefficient_with_scattering_by_density_of_states_microvolt_per_K": {"300 K": [-582, -386, -210, -80], "600 K": [-698, -500, -306, -130], "900 K": [-747, -549, -352, -162]}, "conductivity_over_relaxation_time_1e18_per_ohm_m_s": {"300 K": [0.037, 0.37, 3.7, 36], "600 K": [0.036, 0.36, 3.6, 35], "900 K": [0.035, 0.35, 3.5, 34]}, "fermi_level_above_the_conduction_band_bottom_eV": {"300 K": [-0.12, -0.06, 0.0, 0.11], "600 K": [-0.31, -0.19, -0.06, 0.09], "900 K": [-0.51, -0.33, -0.15, 0.06]}, "conductivity_mass_in_electron_masses": {"300 K": [0.76, 0.76, 0.76, 0.77], "600 K": [0.78, 0.78, 0.78, 0.8], "900 K": [0.81, 0.81, 0.81, 0.83]}, "seebeck_mass_in_electron_masses": {"300 K": [3.5, 3.5, 3.6, 3.1], "600 K": [3.1, 3.1, 3.1, 2.8], "900 K": [2.8, 2.8, 2.8, 2.6]}, "highest_power_factor_over_relaxation_time_1e10_W_per_m_K2_s": {"300 K": 36, "600 K": 73, "900 K": 110}, "doping_at_that_power_factor_per_cm3": {"300 K": 4e+20, "600 K": 7e+20, "900 K": 1e+21}, "seebeck_coefficient_at_that_power_factor_microvolt_per_K": {"300 K": -152, "600 K": -167, "900 K": -177}, "gap_of_these_bands_eV": 4.48}, "structure": {"cell": {"a": 8.46}, "sites": [["Ba", "8c", 0.25, 0.25, 0.25], ["Y", "4a", 0, 0, 0], ["Nb", "4b", 0.5, 0.5, 0.5], ["O", "24e", 0.2641, 0, 0]], "relaxed_in": "r²SCAN", "starting_structure": "a measured one from the Crystallography Open Database"}, "ground_state": {"method": "r²SCAN", "program": "dft", "energy_above_hull_meV_per_atom": 0, "magnetic_order": "none"}, "notes_on_the_results": {"notes": ["The bands are r²SCAN's, corrected by a fit to HSE06's own levels at 52 k-points. Near the edges the fit misses a point that is left out of it by about 1 meV, on average.", "The bands have a gap of 4.48 eV, against a gap of 3.51 eV in r²SCAN with spin–orbit coupling.", "Within 0.3 eV of their bottom, the conduction bands have minima at Γ (one valley, shared by 2 bands) and at Γ (one valley, 0.06 eV higher).", "The highest power factor is sought among the dopings of 10¹⁷ to 10²¹ per cm³ that give the coefficient the carriers' own sign, and leave the Fermi level within 0.5 eV of the gap. At 900 K it is still rising at one of those limits."], "on_the_method": {"known_error": "In our only tests with gaps over 1 eV in r²SCAN, on three oxides and TiCoSb, whose gaps reach 2.2 eV, it fell short of all 14 measured coefficients, typically by a third."}}, "run_times": {"this_property": ["r²SCAN+SOC single point with band energies, 3 runs (10 atoms, 4×4×4 k-mesh): from 10 s (bands at 20 k-points) to 13 s (bands at 59 k-points) on 16 vCPUs (AMD EPYC), summing to 33 s.", "r²SCAN+SOC single point with band energies, 2 runs (10 atoms, 4×4×4 k-mesh): 11 s (bands at 4 k-points) and 11 s (bands at 7 k-points) on 4 vCPUs (AMD EPYC).", "Gaussian-process model of a hybrid's correction to the bands, 3 runs: 1 to 2 s each on 4 vCPUs (Intel Xeon), summing to 4 s.", "HSE06+SOC single point with band energies, 2 runs (10 atoms, 3×3×3 k-mesh, light settings): 79 s (bands at 20 k-points) and 2.1 min (bands at 28 k-points) on 16 vCPUs (AMD EPYC).", "BoltzTraP2, band interpolation and Boltzmann transport (10 atoms, 12 bands, 110 irreducible k-points): 7 s on 4 vCPUs (Intel Xeon).", "BoltzTraP2, band interpolation and search for valleys (10 atoms, 12 bands, 110 irreducible k-points): 3 s on 4 vCPUs (Intel Xeon).", "Together these used 66 vCPU-minutes."]}}